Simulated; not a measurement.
{"material": "amorphous Al₆₃La₃₇ oxide", "family": "amorphous high-κ oxides", "design": {"base": "Al", "second": "La", "second_percent": 37, "third": null, "third_percent": 0, "fourth": null, "fourth_percent": 0, "nitrogen": 0}, "nominal_atomic_percent": {"Al": 25.2, "La": 14.8, "O": 60.0}, "method": "One cell of this glass, which learned potentials quenched from the melt and DFT then relaxed. One cell's values scatter about the glass's. Springs kept the hot anions from pairing. So fast a quench leaves more disorder than a real glass has, and the composition may really crystallise or unmix. VASP then calculated the cells in r²SCAN+rVV10 at one k-point, without spin. A cell counts as relaxed if no force is over 0.15 eV/Å. A learned potential proposes how the ions follow a strain or a field, and directions in which it slides are pinned. That can leave one cell's modulus a fifth too high. The moduli are Voigt's averages, an upper bound. Neighbours are counted within 1.32 times the cation's usual distance to its three nearest anions, and their means are over the cations. The mean bond length averages each kind of bond's median. The formation energy is from the elements' crystals and molecules, whose runs had their own cutoff and k-meshes, with no correction. The electrons' responses are plain r²SCAN's. The spectrum is of independent electrons on a finer mesh, with the empty bands raised by HSE06's shift. Tauc's line is fitted where α is 30,000 to 200,000 per cm, and no gap is given where it ends well below the cells' lowest transitions. The index is at 633 nm, from ε∞ in a finite field, with that spectrum's dispersion.", "check_against_measurements": {"summary": "Against measurements on dense films and bulk glasses of oxides and oxynitrides, this method's mean error, and its root-mean-square error in a change, were: density 1% low and 5% (45 cases); Young's modulus 18% low and 21% (29 cases); index 1% high and 3% (34 cases); dielectric constant κ 3% low and 37% (76 cases); Tauc gap 13% low and 23% (31 cases, and 1 with no value). Over amorphous materials of all sorts, they were 1% high and 2% for 50 bond lengths, and 1% high and 13% for 53 coordination numbers. No formation energy or thermal conductivity was compared.", "properties": {"density": {"bar": "met", "least_change_taken_as_resolved": "12%"}, "Young's modulus": {"bar": "missed, with an error in a change of 21% (23% among films), against a bar of 11% and 64% for predicting no change", "least_change_taken_as_resolved": "26%"}, "refractive index": {"bar": "missed, with an error in a change of 4.1% among films, against a bar of 3.5% and 19% for predicting no change", "least_change_taken_as_resolved": "7%"}, "dielectric constant κ": {"bar": "missed, with an error in a change of 37% (45% among films), against a bar of 15% and 90% for predicting no change", "least_change_taken_as_resolved": "57%"}, "Tauc gap": {"bar": "missed, with an error in a change of 23%, against a bar of 9% and 39% for predicting no change", "least_change_taken_as_resolved": "26%"}, "mean bond length": {"bar": "missed, with an error in a change of 2.7% among films, against a bar of 2% and 22% for predicting no change", "least_change_taken_as_resolved": "4%"}, "mean coordination number": {"bar": "missed, with an error in a change of 13% (15% among films), against a bar of 10% and 69% for predicting no change", "least_change_taken_as_resolved": "17%"}}}, "atoms_in_the_cell": {"Al": 25, "La": 15, "O": 60}, "density_g_per_cm3": 4.632, "youngs_modulus_gpa": 103.64, "mean_coordination": 5.4, "mean_bond_length_angstrom": 2.17, "formation_energy_ev_per_atom": -3.464, "bulk_modulus_gpa": 86.333, "shear_modulus_gpa": 39.864, "failures": [], "structure_from_the_learned_potential": {"cubic_cell_side_angstrom": 11.005, "positions_angstrom": {"Al": [[1.366, 6.787, 9.202], [1.561, 2.631, 9.096], [7.572, 0.389, 0.318], [3.846, 4.59, 9.399], [2.344, 0.004, 8.177], [2.815, 9.854, 5.824], [4.969, 4.397, 1.289], [5.571, 8.405, 5.141], [10.172, 3.781, 7.685], [2.514, 7.556, 4.326], [1.642, 9.854, 10.786], [4.812, 8.535, 2.333], [6.377, 8.359, 10.472], [3.629, 1.826, 6.26], [10.804, 5.289, 4.94], [7.784, 5.948, 0.635], [10.506, 4.656, 10.551], [5.163, 0.047, 4.24], [2.035, 5.003, 6.919], [9.878, 7.349, 2.792], [6.545, 2.504, 2.758], [1.145, 9.53, 2.734], [5.094, 4.514, 6.547], [1.265, 2.79, 1.03], [10.354, 0.287, 1.307]], "La": [[0.239, 1.377, 5.1], [9.499, 3.418, 2.489], [4.156, 7.43, 7.772], [7.881, 6.466, 7.743], [7.44, 6.044, 4.18], [9.647, 0.375, 8.306], [2.103, 6.601, 1.083], [2.714, 3.879, 3.799], [10.583, 8.496, 6.14], [3.849, 0.931, 0.922], [7.218, 2.98, 9.846], [7.577, 2.554, 5.855], [5.528, 10.882, 8.501], [9.625, 8.43, 10.561], [8.368, 10.506, 3.891]], "O": [[11.004, 3.538, 9.26], [10.742, 1.955, 1.092], [6.212, 7.333, 6.303], [1.731, 6.714, 7.513], [7.159, 1.422, 7.878], [5.693, 8.542, 8.888], [7.442, 6.917, 10.209], [0.952, 1.122, 8.507], [2.85, 10.695, 9.89], [8.858, 4.591, 0.174], [3.28, 7.698, 2.78], [4.858, 3.871, 10.62], [1.359, 10.394, 6.699], [7.511, 9.711, 10.496], [5.011, 2.843, 6.019], [6.457, 5.293, 1.52], [3.491, 5.092, 1.879], [9.454, 6.207, 5.92], [3.681, 0.335, 5.18], [6.116, 10.03, 5.309], [10.964, 10.4, 10.892], [8.718, 10.693, 1.529], [0.271, 3.716, 4.113], [6.378, 1.251, 3.978], [3.566, 9.706, 7.486], [3.559, 5.251, 5.996], [8.643, 1.229, 10.148], [9.255, 8.325, 4.09], [9.599, 10.554, 5.933], [4.928, 2.916, 2.278], [5.178, 8.225, 0.691], [9.815, 5.706, 3.414], [9.175, 1.701, 4.117], [5.098, 5.083, 8.23], [2.551, 3.926, 8.308], [0.348, 4.593, 6.627], [4.787, 10.286, 2.716], [5.936, 7.844, 3.536], [6.754, 4.817, 6.061], [1.416, 8.268, 10.113], [0.621, 4.461, 0.927], [8.594, 4.308, 8.234], [1.669, 9.154, 4.415], [2.291, 2.493, 10.666], [8.729, 7.166, 1.485], [7.463, 2.044, 1.351], [3.771, 8.273, 5.397], [7.418, 3.767, 3.636], [2.905, 6.054, 9.852], [9.496, 8.51, 8.218], [10.864, 6.226, 9.889], [2.232, 9.968, 1.425], [2.231, 2.19, 2.344], [0.347, 8.031, 2.121], [2.222, 2.623, 5.685], [9.844, 2.273, 6.868], [5.866, 0.815, 10.658], [1.351, 6.28, 4.608], [10.984, 10.802, 2.916], [3.597, 1.271, 7.891]]}}, "structure_relaxed_by_dft": {"cubic_cell_side_angstrom": 11.005, "positions_angstrom": {"Al": [[1.358, 6.793, 9.198], [1.558, 2.636, 9.106], [7.565, 0.373, 0.323], [3.856, 4.588, 9.396], [2.355, 0.006, 8.184], [2.814, 9.857, 5.818], [4.967, 4.395, 1.289], [5.57, 8.405, 5.128], [10.162, 3.792, 7.69], [2.52, 7.552, 4.324], [1.651, 9.858, 10.795], [4.811, 8.542, 2.314], [6.38, 8.34, 10.453], [3.632, 1.832, 6.262], [10.805, 5.301, 4.946], [7.793, 5.944, 0.633], [10.509, 4.661, 10.56], [5.163, 0.052, 4.242], [2.033, 4.978, 6.914], [9.886, 7.351, 2.788], [6.546, 2.5, 2.763], [1.149, 9.529, 2.741], [5.099, 4.523, 6.539], [1.257, 2.79, 1.044], [10.345, 0.285, 1.315]], "La": [[0.238, 1.381, 5.106], [9.498, 3.428, 2.492], [4.138, 7.426, 7.758], [7.849, 6.471, 7.746], [7.439, 6.054, 4.18], [9.635, 0.364, 8.295], [2.107, 6.607, 1.071], [2.711, 3.877, 3.802], [10.584, 8.49, 6.153], [3.844, 0.939, 0.925], [7.219, 2.966, 9.873], [7.572, 2.552, 5.861], [5.549, 10.857, 8.504], [9.631, 8.441, 10.566], [8.37, 10.5, 3.909]], "O": [[0.0, 3.553, 9.26], [10.733, 1.956, 1.109], [6.209, 7.304, 6.263], [1.72, 6.704, 7.509], [7.163, 1.391, 7.865], [5.738, 8.499, 8.844], [7.457, 6.907, 10.204], [0.96, 1.126, 8.508], [2.859, 10.703, 9.899], [8.86, 4.579, 0.18], [3.277, 7.713, 2.772], [4.865, 3.862, 10.616], [1.363, 10.409, 6.695], [7.498, 9.707, 10.485], [5.004, 2.855, 6.002], [6.457, 5.294, 1.506], [3.494, 5.101, 1.888], [9.459, 6.216, 5.94], [3.673, 0.342, 5.173], [6.104, 10.033, 5.322], [10.969, 10.399, 10.904], [8.712, 10.675, 1.535], [0.263, 3.723, 4.114], [6.385, 1.251, 3.987], [3.557, 9.692, 7.487], [3.562, 5.265, 5.993], [8.639, 1.214, 10.153], [9.271, 8.332, 4.087], [9.59, 10.554, 5.941], [4.928, 2.918, 2.283], [5.167, 8.229, 0.665], [9.802, 5.714, 3.429], [9.171, 1.701, 4.108], [5.107, 5.084, 8.226], [2.561, 3.919, 8.312], [0.338, 4.593, 6.627], [4.8, 10.295, 2.709], [5.947, 7.864, 3.515], [6.763, 4.811, 6.056], [1.424, 8.276, 10.106], [0.62, 4.464, 0.942], [8.579, 4.311, 8.244], [1.67, 9.15, 4.423], [2.284, 2.494, 10.679], [8.741, 7.16, 1.479], [7.456, 2.024, 1.353], [3.775, 8.281, 5.387], [7.417, 3.777, 3.624], [2.906, 6.05, 9.844], [9.51, 8.561, 8.231], [10.866, 6.24, 9.919], [2.237, 9.979, 1.435], [2.221, 2.19, 2.363], [0.353, 8.032, 2.113], [2.217, 2.65, 5.722], [9.84, 2.284, 6.865], [5.865, 0.807, 10.656], [1.344, 6.286, 4.604], [10.984, 10.801, 2.924], [3.622, 1.256, 7.885]]}}, "run_times": ["melt and quench on the learned potential PET-MAD-S 1.6 (with VASP's single points, to correct its pressure), 6 runs (100 atoms): 4,044 to 7,472 s each on 4 vCPUs (AMD EPYC, Intel Xeon).", "r²SCAN+rVV10 relaxation in VASP, 6 runs (100 atoms): 426 to 933 s each on 16 vCPUs (AMD EPYC).", "r²SCAN response to a field in VASP, 4 runs (100 atoms): 1,415 to 2,165 s each on 16 vCPUs (AMD EPYC, Intel Xeon).", "r²SCAN+rVV10 force constants in VASP, 4 runs (100 atoms): 587 to 1,072 s each on 16 vCPUs (AMD EPYC, Intel Xeon).", "r²SCAN+rVV10 elastic constants in VASP, 6 runs (100 atoms): 1,031 to 2,334 s each on 16 vCPUs (AMD EPYC, Intel Xeon).", "HSE06 levels in VASP, 4 runs (100 atoms): 151 to 404 s each on 16 vCPUs (AMD EPYC, Intel Xeon).", "r²SCAN optical spectrum in VASP, 4 runs (100 atoms): 725 to 1,015 s each on 16 vCPUs (AMD EPYC).", "a step, with no result: 4,207 s on 16 vCPUs (AMD EPYC)."]}